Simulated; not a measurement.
{"formula": "LiUN2", "space_group": "I4_1/amd", "property": "relaxed structure and formation energy", "method": {"name": "r²SCAN", "program": "dft", "known_error": "On compounds of Pa to Cm in our tests, with or without rVV10, it missed over 50 measured formation enthalpies by 0.07 to 0.08 eV per atom and 147 volumes by 2.2% on average."}, "notes": ["A learned potential took the relaxation's first steps, and DFT finished it. No distortion of lower symmetry was looked for, except any that an order of spins or orbitals brings, so the crystal may be unstable against one.", "The values with spin–orbit coupling rest on a further run, with no atom moved and the spins started along c. All the others leave it out. With Pa to Cm we haven't tested the coupling's effect on the formation energy against measurement, and it can differ much between functionals and between programs.", "The hull is built from a list of measured and predicted phases of these elements, in the same method. Most of those were relaxed by a learned potential and then loosely by DFT, which in a few left the potential's cell as it was.", "In our tests the cohesive energies of Th to Cm missed by up to 1 eV per atom.", "The formation energy is relative to bcc Li, α-U and N₂ molecules.", "Our list of phases has no other structure of this formula, so none was compared.", "A partly filled 5f shell has several states in r²SCAN, and a calculation can end in one that is up to 0.1 eV per atom above the lowest, with another gap and another ranking of the magnetic orders. In our tests against measurement, r²SCAN bound U₂N₃ too strongly, by 0.12 to 0.15 eV per atom, though it had UN's formation energy right.", "The moments on uranium are the spins alone, without the orbital moment, which opposes the spin and is usually as large or larger. The real moments on uranium, and their order, may be quite different, or they may vanish.", "Uranium has no stable isotope, so this crystal is radioactive.", "With spin–orbit coupling a gap in r²SCAN is usually too narrow, so it needn't be nearer the real one than the gap without.", "r²SCAN can choose the wrong magnetic order, or give one to a crystal that really has none."], "values": {"formation_energy_eV_per_atom": -1.425, "energy_above_hull_meV_per_atom": 0, "cohesive_energy_eV_per_atom": 5.58, "band_gap_eV": 0.56, "gap_is_direct": false, "least_direct_gap_eV": 0.91, "density_g_per_cm3": 8.49, "volume_Å3_per_atom": 13.35, "magnetic_order": "antiferromagnetic", "kind_of_order_is_decided_in_this_method": true, "net_moment_μB_per_formula_unit": 0.0, "formation_energy_with_spin_orbit_eV_per_atom": -1.462, "band_gap_with_spin_orbit_eV": 0.28, "dimensions_of_bonding": 3, "is_polar": false, "nearest_neighbours_Å": {"Li–N": 2.24, "U–N": 2.24}, "neighbours": {"Li": "4 N at 2.24 Å [LiN₄, with angles of 92 and 156°]", "U": "6 N (4 at 2.24 and 2 at 2.30 Å), 8 Li (4 at 3.10 and 4 at 3.54 Å) and 4 U at 3.54 Å [UN₆ octahedron, angles 78 to 102°]", "N": "3 U (2 at 2.24 and 1 at 2.30 Å) and 2 Li at 2.24 Å"}, "shortest_distances_of_other_pairs_Å": {"Li–Li": 3.54}, "lowest_mixture_of_other_formulas": [{"formula": "Li3UN3", "space_group": "Pm-3m", "share_of_atoms": 0.583, "formation_energy_eV_per_atom": -1.157, "structure_is_from": "OQMD"}, {"formula": "U2N3", "space_group": "Ia-3", "share_of_atoms": 0.417, "formation_energy_eV_per_atom": -1.669, "structure_is_from": "the Materials Project"}], "energy_above_that_mixture_meV_per_atom": -55}, "measured": ["Measured at an unlisted temperature: a = 4.391 Å and c = 11.044 Å (Jacobs et al., Zeitschrift für anorganische und allgemeine Chemie 629, 2240, 2003; COD 1532606). The relaxed volume is 0.3% larger. In the measured cell, the relaxed fractional coordinates put every atom within 0.02 Å of its measured place.", "Measured: volume 13.31 Å³/atom (diffraction)."], "structure": {"origin_choice": 2, "cell": {"a": 4.39, "c": 11.083}, "sites": [["Li", "4a", 0, 0.75, 0.125], ["U", "4b", 0, 0.25, 0.375], ["N", "8e", 0, 0.25, 0.167]], "relaxed_in": "r²SCAN", "before_relaxation": {"source": "a measured one from the Crystallography Open Database", "space_group": "I4_1/amd", "origin_choice": 2, "cell": {"a": 4.391, "c": 11.044}, "sites": [["Li", "4a", 0, 0.75, 0.125], ["U", "4b", 0, 0.25, 0.375], ["N", "8e", 0, 0.25, 0.1657]]}}, "notes_on_the_results": {"notes": ["Through its 4 N, Li shares edges with 4 U, and corners with 4 Li (Li–N–Li 156°) and 4 U. Through its 6 N, U shares edges with 4 Li and 4 U, and corners with 4 Li and 4 U (U–N–U 156°).", "The relaxed crystal is itself among the listed phases, one from the Materials Project, and the Materials Project or the COD lists a sample in its space group.", "The band gap is indirect, from the zone-boundary point k = (0.5, 0.5, 0) to a point near k = (0.11, 0.11, 0). The least direct gap lies at the zone-boundary point k = (0.5, 0.5, 0.5). r²SCAN puts the filled 5f levels of uranium too high and the empty ones too low, so the real gap may be much wider than r²SCAN's. Here k is in the reciprocal axes of the conventional cell."]}, "run_times": {"relaxation_and_ground_state": ["r²SCAN single point, 10 runs: from 5 s (8 atoms, 200 k-points, light settings) to 47 s (8 atoms, 400 k-points, spin-polarised) on 4 vCPUs (AMD EPYC), summing to 3.4 min.", "r²SCAN single point, 3 runs (16 atoms, spin-polarised, light settings): from 15 s (144 k-points) to 30 s (128 k-points) on 16 vCPUs (AMD EPYC), summing to 61 s.", "r²SCAN relaxation (8 atoms, 200 k-points, spin-polarised, 7 steps): 61 s on 4 vCPUs (AMD EPYC).", "r²SCAN relaxation (8 atoms, 400 k-points, spin-polarised, 6 steps): 35 s on 16 vCPUs (AMD EPYC).", "r²SCAN single point with band energies (8 atoms, 400 k-points, bands at 129 k-points, spin-polarised): 20 s on 16 vCPUs (AMD EPYC).", "r²SCAN single point with band energies, 3 runs (8 atoms, spin-polarised): from 20 s (128 k-points, bands at 10 k-points) to 55 s (400 k-points, bands at 27 k-points) on 4 vCPUs (AMD EPYC), summing to 2.1 min.", "r²SCAN+SOC single point with band energies (8 atoms, 128 k-points, bands at 10 k-points): 94 s on 4 vCPUs (AMD EPYC).", "r²SCAN+SOC single point with band energies (8 atoms, 128 k-points, with a search for the band edges over many further k-points): 46 s on 16 vCPUs (AMD EPYC).", "Together these used 76 vCPU-minutes."]}}